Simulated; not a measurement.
{"formula": "CuSO4·5H2O", "space_group": "P-1", "property": "relaxed structure and ground state", "method": {"name": "B3LYP", "program": "dft", "in_general": "The crystal is relaxed with density functional theory in a plane-wave PAW code, using B3LYP, a hybrid functional that was fitted to molecules, with a fifth of exact exchange, with spin. DFT starts from a learned potential's guess (PET-MAD or PET-OMat) where that lies near the starting structure, and from the starting structure too where the guess goes far. A few collinear magnetic orders are tried wherever a moment survives, and the relaxation keeps the starting symmetry unless such an order lowers it. All this is at 0 K, for perfectly ordered crystals, without zero-point energy, spin–orbit coupling, a Hubbard U or long-range dispersion forces. Here r²SCAN relaxes each crystal first and searches its magnetic orders. B3LYP then relaxes it again on a coarser k-mesh, and its energy is corrected to the usual mesh by the change that r²SCAN shows between the two. In HSE06, where we tested it, that leaves an error of about 2 meV per atom in an insulator, and up to 20 in a metal. Where both functionals give a crystal no moments and a gap of over 0.15 eV, and r²SCAN shows that the coarser mesh displaces its structure, that is corrected in the same way."}, "values": {"volume_Å3_per_atom": 9.15, "density_g_per_cm3": 2.16, "formation_energy_eV_per_atom": -1.072, "band_gap_eV": 4.07, "least_direct_gap_eV": 4.09, "magnetic_order": "ferromagnetic", "net_spin_moment_μB_per_formula_unit": 1.0, "largest_atomic_spin_moment_μB": 0.8}, "structure": {"cell": {"a": 6.006, "b": 6.103, "c": 11.216, "alpha": 78.06, "beta": 82.17, "gamma": 73.4}, "sites": [["Cu", "1a", 0, 0, 0], ["Cu", "1g", 0, 0.5, 0.5], ["H", "2i", 0.041, 0.222, 0.6998], ["H", "2i", 0.1232, 0.297, 0.0956], ["H", "2i", 0.1537, 0.6527, 0.8792], ["H", "2i", 0.2504, 0.7742, 0.5051], ["H", "2i", 0.2511, 0.6113, 0.6357], ["H", "2i", 0.3285, 0.8841, 0.3084], ["H", "2i", 0.2985, 0.1801, 0.6302], ["H", "2i", 0.3571, 0.0834, 0.3677], ["H", "2i", 0.3285, 0.191, 0.8744], ["H", "2i", 0.4209, 0.9105, 0.8884], ["S", "2i", 0.3857, 0.4919, 0.2191], ["O", "2i", 0.016, 0.7367, 0.9252], ["O", "2i", 0.1605, 0.6848, 0.5656], ["O", "2i", 0.1304, 0.2212, 0.6203], ["O", "2i", 0.2211, 0.7256, 0.1929], ["O", "2i", 0.2892, 0.0433, 0.9037], ["O", "2i", 0.334, 0.3808, 0.3462], ["O", "2i", 0.3704, 0.3437, 0.1326], ["O", "2i", 0.3956, 0.9137, 0.3755], ["O", "2i", 0.3715, 0.4811, 0.7942]], "relaxed_in": "B3LYP", "starting_structure": "a calculated one from the Materials Project", "before_relaxation": {"space_group": "P-1", "cell": {"a": 5.971, "b": 6.057, "c": 10.837, "alpha": 77.61, "beta": 82.36, "gamma": 72.98}, "sites": [["Cu", "1a", 0, 0, 0], ["Cu", "1g", 0, 0.5, 0.5], ["H", "2i", 0.0646, 0.2029, 0.7028], ["H", "2i", 0.1204, 0.3038, 0.0991], ["H", "2i", 0.1644, 0.6391, 0.8808], ["H", "2i", 0.2358, 0.7827, 0.5094], ["H", "2i", 0.2543, 0.6005, 0.6419], ["H", "2i", 0.3062, 0.9056, 0.3048], ["H", "2i", 0.3226, 0.1673, 0.6273], ["H", "2i", 0.3368, 0.1042, 0.3695], ["H", "2i", 0.3431, 0.1832, 0.8766], ["H", "2i", 0.4307, 0.8949, 0.8927], ["S", "2i", 0.3771, 0.5081, 0.215], ["O", "2i", 0.0192, 0.7419, 0.9169], ["O", "2i", 0.1484, 0.6884, 0.5745], ["O", "2i", 0.1497, 0.2063, 0.6179], ["O", "2i", 0.2046, 0.7436, 0.1898], ["O", "2i", 0.2965, 0.0344, 0.9039], ["O", "2i", 0.3361, 0.3913, 0.3482], ["O", "2i", 0.3619, 0.3593, 0.1246], ["O", "2i", 0.3739, 0.93, 0.3772], ["O", "2i", 0.3785, 0.4588, 0.8023]]}}, "measured": ["Measured at an unlisted temperature: a = 5.986 Å, b = 6.141 Å, c = 10.736 Å, α = 77.33°, β = 82.27° and γ = 72.57° (Bacon and Titterton, Zeitschrift für Kristallographie, 1975; COD 9008253). The relaxed volume is 4.9% larger. In the measured cell, the relaxed fractional coordinates put every atom within 0.18 Å of its measured place."], "notes_on_the_results": {"notes": ["Relaxed CuSO₄·5H₂O: space group P-1, 42 atoms in the primitive cell, 9.15 Å³ per atom, 2.16 g/cm³", "Neighbours: Cu1 has 6 O (2 at 1.93, 2 at 1.97 and 2 at 2.70 Å) [CuO₄ square]. Cu2 has 6 O (4 at 1.98 and 2 at 2.50 Å) [CuO₆ octahedron, uneven bonds]. H1, H4, H5, H7 and H9 have 1 O at 0.97 to 0.98 Å, and face 1 O at 1.76 to 1.94 Å (O–H···O 157 to 170°). H2, H3, H8 and H10 have 1 O at 0.98 Å, and face 1 O at 1.71 to 1.75 Å (O–H···O 171 to 178°). H6 has 1 O at 0.97 Å, and faces 1 O at 2.03 Å (O–H···O 163°). S has 4 O (3 at 1.48 and 1 at 1.50 Å). O1, O2, O3 and O5 have 2 H at 0.97 to 0.98 Å (109 to 112° apart) and 1 Cu at 1.93 to 1.98 Å. O4 and O6 have 1 S at 1.48 Å and 1 Cu at 2.50 to 2.70 Å (S–O–Cu 131 to 137°). O7 and O9 have 1 S at 1.48 to 1.50 Å. O8 has 2 H at 0.97 and 0.98 Å (106° apart).", "The strongest bonds, judged by their lengths, form separate CuH₈S₂O₁₂, CuO₄H₈ and H₂O groups, and the shortest contact between those is H–O at 1.71 Å. Between atoms other than H it is O–O at 2.69 Å.", "DFT ends in this structure both from the starting structure and from a learned potential's guess. Those two relaxations were in r²SCAN, from whose result B3LYP went on.", "Formation energy: −1.072 eV per atom, from fcc Cu (space group Fm-3m), H₂ molecules, orthorhombic S₈ (space group Fddd) and O₂ molecules.", "Magnetism: undecided, since B3LYP can't rank its best parallel and opposed orders. The results here are for the one that is ferromagnetic, with a net moment of 1.00 μB per formula unit (μ₀M = 0.061 T). The moments within atomic spheres, whose radii are about 0.4 of each atom's shortest bond and so grow with it, are Cu1 0.80, Cu2 0.78 μB. r²SCAN searched the magnetic orders from three collinear starts, and its best with opposed spins was then relaxed in B3LYP too. In B3LYP that lies within 0.1 meV per Cu of parallel spins, which is too little to rank them.", "r²SCAN had relaxed the crystal to 8.50 Å³ per atom.", "Band gap (B3LYP): 4.07 eV, indirect, from the zone-boundary point k = (0, 0.5, 0.5) to the zone-boundary point k = (0.5, 0, 0). Both edges belong to the minority spin. The least direct gap within one spin is 4.09 eV, at the zone-boundary point k = (0, 0.5, 0.5). On this structure r²SCAN's gap is 1.49 eV, from the zone-boundary point k = (0, 0.5, 0.5) to the zone-boundary point k = (0.5, 0, 0.5), and its least direct gap within one spin is 1.51 eV. Here k is in the reciprocal axes of the conventional cell."]}, "run_times": {"this_calculation": ["The learned potential PET-MAD, first guess at the structure, which DFT may not use (42 atoms): 33 s on 4 vCPUs (AMD EPYC).", "r²SCAN single point, 9 runs (42 atoms): from 6 s (18 k-points, spin-polarised) to 23 s (108 k-points, spin-polarised) on 16 vCPUs, summing to 1.9 min.", "r²SCAN relaxation, 4 runs (42 atoms, spin-polarised): from 12 s (18 k-points, 6 steps) to 39 s (120 k-points, 2 steps) on 16 vCPUs, summing to 98 s.", "B3LYP single point, 2 runs (42 atoms, 18 k-points, spin-polarised): 55 to 68 s each on 16 vCPUs (Intel Xeon).", "PBEsol+U single point, 4 runs (42 atoms, 8 k-points, spin-polarised): 14 s each on 4 vCPUs, summing to 56 s.", "PBEsol+U search for the lowest filling of the orbitals, 2 runs (42 atoms, 8 k-points, spin-polarised, light settings): 17 to 50 s each on 4 vCPUs (AMD EPYC).", "B3LYP single point, 2 runs (42 atoms, 18 k-points, spin-polarised): 4.0 to 5.2 min each on 16 vCPUs (AMD EPYC).", "B3LYP relaxation, 2 runs (42 atoms, 18 k-points, spin-polarised, 9 steps): 2.5 to 2.6 min each on 16 vCPUs (AMD EPYC).", "r²SCAN single point with band energies, 2 runs (42 atoms, 108 k-points, spin-polarised): 35 s (bands at 68 k-points) and 45 s (bands at 106 k-points) on 16 vCPUs (AMD EPYC).", "B3LYP single point with band energies (42 atoms, 24 k-points, bands at 5 k-points, spin-polarised): 56 s on 16 vCPUs (AMD EPYC).", "Together these used 6.1 vCPU-hours."]}}